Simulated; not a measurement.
{"formula": "Y2IrB10", "space_group": "Pbam", "property": "optical response and colour of a metal", "method": {"name": "r²SCAN", "program": "dft", "known_error": "In our tests on 21 metals, its reflectance near 633 nm missed the measured one by 4 percentage points in the median, but by 19 to 28 in copper, TiN and AuAl₂, and in an earlier test by 38 in VN."}, "notes": ["The spectrum is that of independent particles, without local fields or spin–orbit coupling. The free electrons' damping isn't calculated, but taken as 0.1 eV. The transitions between bands are smeared by 0.1 eV, and their lifetimes, which would smooth peaks and dips, are left out.", "A reflectance is a flat surface's at normal incidence, and the colour is that of its mirror reflection in daylight. They and ε are means over polarisations. The film is free-standing and has that mean ε, and the sunlight is AM1.5G. The sphere is far smaller than the wavelength, and a value for a range is a mean over photon energy.", "The lowest plasmon is taken as the first energy at which ε₁ rises through zero with an ε₂ under 2, or under 5 if that zero is sharp. The strongest peak of energy loss can lie far higher. Over 8 eV ε₁ often grazes zero, so the plasmon can be many eV wide, and another zero could have counted. Its energy hasn't been tested against measurement."], "structure": {"cell": {"a": 5.67, "b": 11.318, "c": 4.168}, "sites": [["Y", "4g", 0.2063, 0.3661, 0], ["Ir", "2b", 0, 0, 0.5], ["B", "4h", 0.0552, 0.1929, 0.5], ["B", "4h", 0.119, 0.5425, 0.5], ["B", "4h", 0.1371, 0.6972, 0.5], ["B", "8i", 0.2195, 0.1189, 0.1989]], "relaxed_in": "r²SCAN", "starting_structure": "a calculated one from the Alexandria database"}, "values": {"unscreened_plasma_energy_of_free_electrons_eV": 3.44, "least_unscreened_plasma_energy_over_polarisations_eV": 2.93, "polarisation_of_plasmon_and_onset": "along c", "lowest_plasmon_eV": 18.64, "interband_onset_eV": null, "reflectance_percent": {"450 nm": 34, "550 nm": 36, "633 nm": 35, "650 nm": 35}, "permittivity_at_633_nm": {"ε1": 8.6, "ε2": 9.3}, "interband_ε2": {"0.5 eV": 14, "0.75 eV": 8.8, "1 eV": 8.8, "1.25 eV": 8.9, "1.5 eV": 9.7, "2 eV": 9.2, "3 eV": 10, "5 eV": 9.3}, "colour_CIELAB": {"L*": 66, "a*": -2, "b*": 1, "C*": 2}, "sunlight_absorbed_by_an_opaque_piece_percent": 60, "daylight_through_a_10_nm_film_percent": 39, "width_of_hyperbolic_range_eV": 0.0, "absorption_of_a_small_sphere_in_water_um2_per_um3": {"400 to 700 nm": 11, "700 to 1350 nm": 8.0}, "mean_interband_ε2_from_800_to_2500_nm": 9.3}, "ground_state": {"method": "r²SCAN", "program": "dft", "energy_above_hull_meV_per_atom": 0, "magnetic_order": "none"}, "notes_on_the_results": {"notes": ["The DFT code found the electrons' ground state again for the spectrum, with its own PAW datasets, at the structure that an earlier build had relaxed. The spectrum's ε₁ includes, at each photon energy, the part from the empty bands above those that are summed, and from the atoms' cores where their datasets allow that.", "The free electrons' plasma energy is 3.44 eV (2.9 along a, 3.0 along b and 4.2 along c). The plasmon is given for light polarised along c, where the crystal conducts best. That polarisation's ε₁ first rises through zero at 1.35 eV, but with an ε₂ of 7.1 that is too damped to count as a plasmon. The lowest zero that is sharp, or has little loss, is the plasmon at 18.64 eV.", "Up to 8 eV, the mean ε₂ of the transitions between bands has a local peak of 11 at 3.3 eV. For light polarised along c, the ε₂ of the transitions between bands is already over 1 at 0.3 eV, the lowest energy that is looked at, so no onset is given. A clear window, in which it stays under 1 just above the plasmon, is looked for only where the plasmon lies under 5 eV.", "At 633 nm, by axis, ε is 11 + 12i along a, 9.6 + 9.7i along b and 4.9 + 6.2i along c. Depending on the polarisation, it reflects 40% along a, 36% along b and 27% along c, a contrast of 13 points.", "The absorption of a small sphere of it in water has no strong, clear peak between 0.5 and 5 eV, but rises to 37 μm² per μm³ by 5 eV. The sphere's plasmon needs ε₁ near −3.5 and a small ε₂.", "From 6.51 eV to 7.95 eV, ε₁ is negative for one polarisation and positive for another, and that is the widest of several such stretches. But to count as hyperbolic it has to be larger in size than ε₂ in both, and no such range is 0.05 eV wide. Within that stretch it comes nearest at 7.40 eV, where ε is −0.75 + 6.2i along a, 0.55 + 6.1i along b and 0.93 + 7.0i along c.", "ε₁ only grazes zero at the plasmon of 18.64 eV, so a small change in ε₁ would remove that crossing. At energies just above the plasmon it stays under 0.03, and it turns negative again at 19.05 eV. Its widest positive stretch after that is from 20.89 eV to the spectrum's end, at 23.61 eV."]}, "run_times": {"this_property": ["r²SCAN single point with independent-particle optics (26 atoms, 216 k-points, 123 empty bands, k·p interpolation between the k-points): 1.7 min on 16 vCPUs (Intel Xeon)."]}}